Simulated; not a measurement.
{"formula": "PtRhTe2", "space_group": "R3m", "property": "electric field gradients and quadrupole couplings", "method": {"name": "r²SCAN+rVV10", "program": "our DFT code", "known_error": "These runs use's own PAW data, which differ from the ground state's."}, "notes": ["The gradients are for atoms at rest. Vzz is the tensor's principal value of largest size. A site's number counts its element's sites in the structure's order.", "Spin–orbit coupling is left out, which can move the gradients at and beside Pt and Te. In our tests it moved some heavy elements' by next to nothing, and Bi's in Bi₂Se₃ by over half.", "We haven't compared a gradient at Pt with measurement, so the known error doesn't cover it."], "caution": "Some of these results are doubtful; see the notes after them.", "values": {"sites": {"Pt": {"Vzz_1e21_V_per_m2": 4.18, "asymmetry": 0.0, "Vzz_axis": "along c"}, "Rh": {"Vzz_1e21_V_per_m2": -0.91, "asymmetry": 0.0}, "Te1": {"Vzz_1e21_V_per_m2": -0.9, "asymmetry": 0.0}, "Te2": {"Vzz_1e21_V_per_m2": -9.58, "asymmetry": 0.0}}}, "structure": {"cell": {"a": 3.946, "c": 20.002}, "sites": [["Pt", "3a", 0, 0, 0], ["Rh", "3a", 0, 0, 0.2596], ["Te", "3a", 0, 0, 0.5345], ["Te", "3a", 0, 0, 0.7272]], "relaxed_in": "r²SCAN+rVV10", "starting_structure": "a calculated one from the Alexandria database"}, "ground_state": {"method": "r²SCAN+rVV10", "program": "our DFT code", "energy_above_hull_meV_per_atom": 118, "magnetic_order": "none"}, "repeats": [{"of": "a calculation of field gradients", "report": ["Electric field gradients at Pt, by VASP in r²SCAN+rVV10, for the crystal at rest. Vzz is the tensor's principal value of largest size, in 10²¹ V/m², and η its asymmetry. Every atom is held where it was in our DFT code's calculation of the field gradients.", "Pt: Vzz = +9.49 along c and η = 0.", "Vzz at other sites: Rh −0.10, Te1 −0.81, Te2 −8.90.", "Spin–orbit coupling is left out, which can move the gradients at and beside Pt and Te.", "The number of sites follows from the structure, which the repeat holds, so it isn't checked.", "In our repeats of about 150 crystals, VASP's gradients of over 10²¹ V/m² at Os to Hg differed in size from those of our DFT code by a median 19%, and were the larger four times in five."]}], "notes_on_the_results": {"notes": ["By Löwdin's projections in our DFT code, Pt's d orbitals hold 9.02 electrons, and dxy + dx²−y² − (dxz + dyz)/2 − dz² is −0.10, with z along the axis of Vzz. These counts move charge from anions to cations, so they compare only between sites with like neighbours, and to about 0.03 electron. A positive imbalance makes Vzz more positive, but uneven p orbitals, which aren't counted, often outweigh it.", "The gradient at Pt is what is left of large parts that cancel.", "At Rh, Te1 and Te2, a coarser mesh of k-points may change the gradient by up to a quarter, or by 0.04 × 10²¹ V/m² where it is small."]}, "run_times": {"this_property": ["Our DFT code, r²SCAN+rVV10 single point with electric field gradients (4 atoms, 10,976 k-points): 2.0 min on 4 vCPUs (Intel Xeon).", "Our DFT code, r²SCAN+rVV10 single point with electric field gradients on a coarser k-mesh as a check (4 atoms, 4,624 k-points): 85 s on 4 vCPUs (Intel Xeon).", "Our DFT code, r²SCAN+rVV10 single point (4 atoms, 2,704 k-points): 50 s on 4 vCPUs (Intel Xeon).", "Together these used 17 vCPU-minutes."]}}